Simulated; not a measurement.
{"material": "amorphous As₂₉Sb₁₀In₉Se₅₂", "family": "selector and phase-change alloys", "design": {"base": "Se", "second": "Sb", "second_percent": 10, "third": "As", "third_percent": 29, "fourth": "In", "fourth_percent": 9}, "nominal_atomic_percent": {"As": 29.0, "In": 9.0, "Sb": 10.0, "Se": 52.0}, "method": "One cell of this glass, which learned potentials quenched from the melt and DFT then relaxed. One cell's values scatter about the glass's. The melts were cooled under a load, which was chosen to bring six trial glasses near their measured densities. So fast a quench leaves more disorder than a real glass has, and the composition may really crystallise or unmix. VASP then calculated the cells in r²SCAN+rVV10 at one k-point, without spin. A cell counts as relaxed if no force is over 0.15 eV/Å. A learned potential proposes how the ions follow a strain or a field, and directions in which it slides are pinned. That can leave one cell's modulus a fifth too high. The moduli are Voigt's averages, an upper bound. Neighbours are counted within 0.4 Å of the sum of their covalent radii but not across four-membered rings, and their means are over the atoms. The mean bond length averages each kind of bond's median. The formation energy is from the elements' crystals and molecules, whose runs had their own cutoff and k-meshes, with no correction. The electrons' responses are plain r²SCAN's. The spectrum is of independent electrons on a finer mesh, with the empty bands raised by HSE06's shift. Tauc's line is fitted where α is 100,000 to 400,000 per cm. The index is at 1550 nm, from that spectrum alone. The index leaves out the defects' absorption, below the Tauc gap or under 0.25 eV in r²SCAN. A nearly gapless cell's index can be a fifth from the others'.", "check_against_measurements": {"summary": "Against measurements on chalcogenide films and glasses, this method's mean error, and its root-mean-square error in a change, were: density 3% low and 4% (32 cases, and 1 with no value); Young's modulus 14% low and 20% (32 cases); index 7% high and 11% (18 cases); dielectric constant κ 4% high and 24% (8 cases, and 2 with no value); Tauc gap 22% low and 29% (27 cases). Over amorphous materials of all sorts, they were 1% high and 2% for 50 bond lengths, and 1% high and 13% for 53 coordination numbers. Between like materials the Tauc gap did no better than predicting no change. There were too few cases to judge dielectric constant κ. No formation energy or thermal conductivity was compared.", "properties": {"density": {"bar": "met", "least_change_taken_as_resolved": "10%"}, "Young's modulus": {"bar": "missed, with an error in a change of 20%, against a bar of 13% and 44% for predicting no change", "least_change_taken_as_resolved": "22%"}, "refractive index": {"bar": "missed, with an error in a change of 11%, against a bar of 3.5% and 22% for predicting no change", "least_change_taken_as_resolved": "13%"}, "mean bond length": {"bar": "missed, with an error in a change of 2.7% among films, against a bar of 2% and 22% for predicting no change", "least_change_taken_as_resolved": "4%"}, "mean coordination number": {"bar": "missed, with an error in a change of 13% (15% among films), against a bar of 10% and 69% for predicting no change", "least_change_taken_as_resolved": "17%"}}, "failed": {"Tauc gap, between like materials": "an error in a change of 29%, against a bar of 9% and 24% for predicting no change"}}, "atoms_in_the_cell": {"As": 29, "In": 9, "Sb": 10, "Se": 52}, "density_g_per_cm3": 4.977, "youngs_modulus_gpa": 21.66, "mean_coordination": 2.76, "mean_bond_length_angstrom": 2.556, "formation_energy_ev_per_atom": -0.161, "static_dielectric_constant": 16.57, "refractive_index": 3.16, "tauc_gap_ev": 1.322, "bulk_modulus_gpa": 17.087, "shear_modulus_gpa": 8.403, "electronic_dielectric_constant": 9.348, "hse06_gap_between_levels_at_gamma_ev": 1.133, "failures": [], "structure_from_the_learned_potential": {"cubic_cell_side_angstrom": 14.249, "positions_angstrom": {"As": [[1.838, 14.197, 0.06], [12.834, 1.246, 3.85], [2.659, 10.554, 1.019], [10.737, 10.007, 13.502], [10.178, 3.615, 5.22], [4.46, 2.773, 11.451], [5.176, 0.7, 12.628], [5.02, 1.401, 0.767], [11.318, 12.065, 0.528], [2.11, 2.055, 11.75], [4.618, 3.131, 7.769], [12.259, 1.456, 8.564], [3.47, 7.103, 10.011], [7.887, 5.32, 2.591], [5.287, 5.676, 2.921], [14.101, 0.092, 9.524], [4.203, 4.406, 13.27], [13.837, 4.843, 5.597], [0.131, 4.062, 9.373], [1.505, 1.935, 9.389], [8.976, 7.132, 1.089], [7.703, 11.719, 12.869], [10.844, 5.425, 1.135], [3.929, 1.315, 6.187], [2.456, 6.762, 1.283], [2.448, 2.931, 4.968], [3.358, 11.63, 6.379], [2.954, 14.018, 12.097], [14.219, 4.607, 1.688]], "In": [[12.828, 4.161, 12.801], [13.761, 12.044, 4.014], [0.239, 10.338, 7.678], [14.021, 11.591, 11.835], [8.322, 3.011, 13.77], [8.55, 1.451, 10.343], [1.443, 8.928, 4.53], [11.531, 8.604, 9.269], [7.095, 8.962, 3.981]], "Sb": [[9.622, 0.171, 4.125], [6.511, 13.196, 7.518], [6.496, 3.9, 5.985], [8.671, 11.569, 1.179], [10.215, 11.63, 7.376], [6.395, 12.671, 3.816], [4.643, 9.982, 11.905], [9.247, 5.367, 8.931], [7.643, 8.853, 8.333], [1.02, 8.045, 10.753]], "Se": [[8.591, 3.118, 2.213], [8.192, 11.88, 9.088], [4.781, 7.46, 1.311], [11.712, 4.811, 6.732], [10.217, 4.85, 13.14], [12.996, 6.386, 0.399], [0.749, 5.082, 11.462], [5.525, 7.065, 4.772], [8.687, 2.759, 6.934], [8.001, 3.97, 10.672], [7.651, 13.939, 1.838], [12.756, 9.379, 12.404], [3.736, 13.782, 1.534], [1.873, 6.567, 3.614], [2.229, 11.113, 3.325], [12.207, 11.16, 9.112], [11.982, 13.856, 5.485], [12.143, 10.784, 2.357], [6.255, 0.896, 9.185], [13.418, 14.104, 11.824], [3.352, 4.714, 6.309], [7.008, 6.291, 7.971], [1.565, 10.679, 10.174], [3.26, 3.044, 0.777], [10.008, 8.978, 6.965], [13.869, 7.671, 8.515], [3.853, 7.52, 12.375], [0.843, 11.965, 0.163], [5.64, 1.754, 4.57], [0.327, 2.586, 6.117], [6.944, 9.398, 12.843], [9.763, 7.384, 10.631], [8.971, 0.765, 12.823], [9.802, 11.373, 11.774], [9.139, 5.739, 4.621], [4.672, 9.112, 9.417], [6.469, 10.024, 6.307], [8.866, 11.922, 4.51], [2.714, 9.287, 6.832], [4.255, 12.368, 8.511], [10.474, 0.072, 9.206], [13.495, 2.633, 0.51], [1.186, 8.717, 0.635], [5.845, 10.612, 2.379], [9.479, 8.558, 2.912], [13.301, 9.657, 5.331], [12.204, 3.338, 10.187], [0.518, 0.082, 3.175], [12.645, 4.684, 3.502], [11.179, 0.557, 2.13], [6.465, 4.852, 13.871], [1.17, 12.63, 6.604]]}}, "structure_relaxed_by_dft": {"cubic_cell_side_angstrom": 14.171, "positions_angstrom": {"As": [[1.786, 14.048, 14.119], [12.719, 1.378, 3.646], [2.534, 10.43, 0.873], [10.682, 9.868, 13.43], [10.216, 3.588, 5.264], [4.445, 2.741, 11.44], [5.184, 0.662, 12.576], [4.924, 1.317, 0.818], [11.27, 11.972, 0.513], [2.097, 1.917, 11.6], [4.845, 3.318, 7.91], [12.169, 1.54, 8.392], [3.522, 7.018, 9.958], [7.842, 5.22, 2.555], [5.255, 5.586, 2.887], [14.058, 0.112, 9.27], [4.096, 4.317, 13.304], [13.69, 5.105, 5.525], [0.338, 4.085, 9.204], [1.625, 1.887, 9.19], [8.842, 7.068, 1.111], [7.708, 11.71, 12.73], [10.75, 5.357, 1.063], [3.812, 1.545, 6.441], [2.455, 6.646, 1.251], [2.577, 3.419, 5.342], [3.325, 11.471, 6.275], [3.001, 13.81, 11.961], [14.109, 4.669, 1.7]], "In": [[12.817, 4.094, 12.667], [13.836, 12.004, 3.972], [0.195, 10.159, 7.592], [13.848, 11.515, 11.567], [8.293, 2.918, 13.621], [8.461, 1.43, 10.204], [1.405, 8.807, 4.426], [11.495, 8.645, 9.509], [7.1, 8.828, 4.084]], "Sb": [[9.495, 0.212, 4.147], [6.457, 13.081, 7.409], [6.572, 3.842, 5.864], [8.634, 11.503, 1.114], [10.177, 11.573, 7.275], [6.286, 12.524, 3.789], [4.644, 9.911, 11.849], [9.202, 5.375, 8.985], [7.643, 8.817, 8.419], [1.071, 7.968, 10.697]], "Se": [[8.836, 3.08, 2.112], [8.188, 11.874, 9.005], [4.77, 7.407, 1.298], [11.6, 4.959, 6.742], [10.171, 4.784, 12.97], [12.932, 6.337, 0.287], [0.89, 5.001, 11.397], [5.447, 6.919, 4.794], [8.674, 2.697, 6.94], [7.828, 3.934, 10.603], [7.536, 13.802, 1.8], [12.699, 9.231, 12.294], [3.652, 13.562, 1.458], [1.948, 6.422, 3.611], [2.225, 11.005, 3.207], [12.215, 11.167, 9.064], [11.888, 14.068, 5.426], [11.937, 10.857, 2.535], [6.128, 0.823, 9.129], [13.479, 14.094, 11.605], [3.095, 4.944, 7.138], [7.028, 6.297, 7.892], [1.581, 10.585, 10.027], [3.103, 2.896, 0.785], [10.01, 8.932, 7.05], [13.719, 7.552, 8.567], [3.964, 7.412, 12.32], [0.7, 11.84, 0.083], [5.503, 1.68, 4.694], [0.28, 2.846, 5.967], [6.982, 9.372, 12.726], [9.551, 7.406, 10.658], [8.961, 0.672, 12.665], [9.832, 11.29, 11.683], [9.171, 5.678, 4.553], [4.647, 9.067, 9.342], [6.4, 9.931, 6.352], [8.771, 11.863, 4.571], [2.678, 9.15, 6.746], [4.178, 12.272, 8.403], [10.47, 0.095, 9.157], [13.406, 2.643, 0.551], [1.072, 8.554, 0.672], [5.751, 10.404, 2.478], [9.462, 8.459, 2.957], [13.186, 9.509, 5.255], [12.291, 3.387, 10.037], [0.498, 0.196, 3.082], [12.457, 4.98, 3.456], [10.958, 0.577, 2.053], [6.379, 4.688, 13.905], [1.113, 12.498, 6.471]]}}, "run_times": ["melt and quench on a learned NEP in LAMMPS, and an anneal on PET-MAD-S 1.6, 6 runs (100 atoms): 881 to 911 s each on 4 vCPUs (AMD EPYC).", "r²SCAN+rVV10 relaxation in VASP, 6 runs (100 atoms): 358 to 1,137 s each on 16 vCPUs (AMD EPYC, Intel Xeon).", "r²SCAN response to a field in VASP, 4 runs (100 atoms): 1,988 to 4,661 s each on 16 vCPUs (AMD EPYC).", "r²SCAN+rVV10 force constants in VASP, with no result: 316 s on 16 vCPUs (AMD EPYC).", "r²SCAN+rVV10 elastic constants in VASP, 6 runs (100 atoms): 703 to 1,018 s each on 16 vCPUs (AMD EPYC, Intel Xeon).", "HSE06 levels in VASP, 4 runs (100 atoms): 167 to 285 s each on 16 vCPUs (AMD EPYC, Intel Xeon).", "r²SCAN optical spectrum in VASP, 4 runs (100 atoms): 319 to 859 s each on 16 vCPUs (AMD EPYC, Intel Xeon).", "r²SCAN+rVV10 force constants in VASP, 3 runs (100 atoms): 540 to 1,386 s each on 16 vCPUs (AMD EPYC, Intel Xeon)."]}